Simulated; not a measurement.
{"formula": "Ba2YCr3O7", "space_group": "Pmmm", "property": "infrared spectrum", "method": {"name": "r²SCAN+U (U = 1 eV on Cr), from the harmonic vibrations at Γ and the Born charges, with those charges from Berry phases, and with the electronic permittivity in HSE06", "program": "dft", "known_error": "In our tests of r²SCAN on 200 measured infrared and Raman lines of 41 crystals, half of the frequencies were within 1.6% and nine in ten within 7%, soft ones worst, but no intensity was compared with a measurement; none of those tests was on a magnet."}, "notes": ["In our tests HSE06's electronic permittivity was 5% below the measured one in MnO, and 7 to 25% below PBEsol+U's in four oxides.", "By symmetry, the optical modes are 5Ag + 5B2g + 5B3g, seen in Raman spectra alone; and 7B1u + 7B2u + 7B3u, seen in infrared spectra alone.", "Only a few kinds of bond are examined in naming a mode's motion, so it may also stretch others.", "The lines are at their harmonic, transverse frequencies. Stability away from Γ wasn't calculated. Intensities are areas, averaged over directions and for a mole of the formula as it's written. A relative one has the largest as 100, and is null where symmetry forbids the line. Brackets give the direction of the field that is absorbed. Only the main shares of the kinetic energy are given.", "The remaining notes are on the crystal's structure and ground state.", "In our tests on oxides, the gap in r²SCAN with a U missed measured ones by 0.5 eV on average, and was about as often too wide as too narrow.", "r²SCAN+U can choose the wrong magnetic order, or give one to a crystal that really has none."], "caution": "Some of these results are doubtful; see the notes after them.", "structure": {"cell": {"a": 3.884, "b": 3.96, "c": 11.391}, "sites": [["Ba", "2q", 0, 0, 0.3191], ["Y", "1a", 0, 0, 0], ["Cr", "1h", 0.5, 0.5, 0.5], ["Cr", "2t", 0.5, 0.5, 0.1471], ["O", "1d", 0.5, 0, 0.5], ["O", "2r", 0, 0.5, 0.1246], ["O", "2s", 0.5, 0, 0.125], ["O", "2t", 0.5, 0.5, 0.3233]], "relaxed_in": "r²SCAN+U (U = 1 eV on Cr)", "starting_structure": "a calculated one from the Materials Project"}, "values": {"infrared_active_lines": 21, "strongest_line_cm-1": 342, "its_intensity_km_per_mol": 2136, "total_intensity_km_per_mol": 13694, "highest_polar_longitudinal_frequency_cm-1": 687, "lines": [{"frequency_cm-1": 72, "symmetry": "B2g", "relative_intensity": null, "raman_active": true, "kinetic_energy": "Ba 88%"}, {"frequency_cm-1": 84, "symmetry": "B3g", "relative_intensity": null, "raman_active": true, "kinetic_energy": "Ba 90%"}, {"frequency_cm-1": 92, "symmetry": "B3u (∥ a)", "relative_intensity": 0, "raman_active": false, "kinetic_energy": "Y 39%, Ba 33%, Cr 17%"}, {"frequency_cm-1": 95, "symmetry": "B2u (∥ b)", "relative_intensity": 0, "raman_active": false, "kinetic_energy": "Y 44%, Ba 33%"}, {"frequency_cm-1": 133, "symmetry": "Ag", "relative_intensity": null, "raman_active": true, "kinetic_energy": "Ba 95%"}, {"frequency_cm-1": 139, "symmetry": "B3u (∥ a)", "relative_intensity": 9, "raman_active": false, "kinetic_energy": "Cr 52%, O 28%, Ba 19%"}, {"frequency_cm-1": 141, "symmetry": "B1u (∥ c)", "relative_intensity": 11, "raman_active": false, "kinetic_energy": "Ba 53%, Cr 22%, O 21%"}, {"frequency_cm-1": 165, "symmetry": "B2g", "relative_intensity": null, "raman_active": true, "kinetic_energy": "Cr 49%, O 40%"}, {"frequency_cm-1": 170, "symmetry": "B2u (∥ b)", "relative_intensity": 14, "raman_active": false, "kinetic_energy": "Cr 48%, O 24%, Ba 23%"}, {"frequency_cm-1": 171, "symmetry": "B3g", "relative_intensity": null, "raman_active": true, "kinetic_energy": "Cr 55%, O 36%"}, {"frequency_cm-1": 182, "symmetry": "B2u (∥ b)", "relative_intensity": 13, "raman_active": false, "kinetic_energy": "Cr 38%, Y 37%, O 25%"}, {"frequency_cm-1": 185, "symmetry": "B3u (∥ a)", "relative_intensity": 23, "raman_active": false, "kinetic_energy": "Y 45%, Cr 28%, O 24%"}, {"frequency_cm-1": 198, "symmetry": "B1u (∥ c)", "relative_intensity": 7, "raman_active": false, "kinetic_energy": "Y 42%, Cr 36%, O 22%"}, {"frequency_cm-1": 224, "symmetry": "Ag", "relative_intensity": null, "raman_active": true, "kinetic_energy": "Cr 83%"}, {"frequency_cm-1": 226, "symmetry": "B1u (∥ c)", "relative_intensity": 23, "raman_active": false, "kinetic_energy": "Cr 48%, Y 31%, O 18%"}, {"frequency_cm-1": 228, "symmetry": "B3u (∥ a)", "relative_intensity": 0, "raman_active": false, "kinetic_energy": "O 83%"}, {"frequency_cm-1": 245, "symmetry": "B2g", "relative_intensity": null, "raman_active": true, "kinetic_energy": "O 90%"}, {"frequency_cm-1": 257, "symmetry": "B1u (∥ c)", "relative_intensity": 2, "raman_active": false, "kinetic_energy": "O 98%"}, {"frequency_cm-1": 269, "symmetry": "B3u (∥ a)", "relative_intensity": 11, "raman_active": false, "kinetic_energy": "O 75%, Cr 24%"}, {"frequency_cm-1": 297, "symmetry": "B3g", "relative_intensity": null, "raman_active": true, "kinetic_energy": "O 98%"}, {"frequency_cm-1": 316, "symmetry": "B2u (∥ b)", "relative_intensity": 11, "raman_active": false, "kinetic_energy": "O 85%"}, {"frequency_cm-1": 342, "symmetry": "B1u (∥ c)", "relative_intensity": 100, "raman_active": false, "kinetic_energy": "O 66%, Cr 29%"}, {"frequency_cm-1": 347, "symmetry": "B2u (∥ b)", "relative_intensity": 51, "raman_active": false, "kinetic_energy": "O 71%, Cr 29%"}, {"frequency_cm-1": 362, "symmetry": "B3u (∥ a)", "relative_intensity": 36, "raman_active": false, "kinetic_energy": "O 77%, Cr 23%"}, {"frequency_cm-1": 368, "symmetry": "Ag", "relative_intensity": null, "raman_active": true, "kinetic_energy": "O 100%"}, {"frequency_cm-1": 370, "symmetry": "B3g", "relative_intensity": null, "raman_active": true, "kinetic_energy": "O 74%, Cr 26%"}, {"frequency_cm-1": 389, "symmetry": "B2g", "relative_intensity": null, "raman_active": true, "kinetic_energy": "O 81%, Cr 19%"}, {"frequency_cm-1": 422, "symmetry": "B1u (∥ c)", "relative_intensity": 98, "raman_active": false, "kinetic_energy": "O 73%, Cr 26%", "motion": "stretches Cr–O"}, {"frequency_cm-1": 430, "symmetry": "B1u (∥ c)", "relative_intensity": 57, "raman_active": false, "kinetic_energy": "O 84%", "motion": "stretches Cr–O"}, {"frequency_cm-1": 438, "symmetry": "Ag", "relative_intensity": null, "raman_active": true, "kinetic_energy": "O 93%"}, {"frequency_cm-1": 529, "symmetry": "B2u (∥ b)", "relative_intensity": 47, "raman_active": false, "kinetic_energy": "O 80%, Cr 20%", "motion": "stretches Cr–O"}, {"frequency_cm-1": 536, "symmetry": "B3g", "relative_intensity": null, "raman_active": true, "kinetic_energy": "O 87%", "motion": "stretches Cr–O"}, {"frequency_cm-1": 538, "symmetry": "B2u (∥ b)", "relative_intensity": 57, "raman_active": false, "kinetic_energy": "O 87%", "motion": "stretches Cr–O"}, {"frequency_cm-1": 600, "symmetry": "B2g", "relative_intensity": null, "raman_active": true, "kinetic_energy": "O 82%, Cr 18%", "motion": "stretches Cr–O"}, {"frequency_cm-1": 602, "symmetry": "B3u (∥ a)", "relative_intensity": 71, "raman_active": false, "kinetic_energy": "O 83%, Cr 17%", "motion": "stretches Cr–O"}, {"frequency_cm-1": 628, "symmetry": "Ag", "relative_intensity": null, "raman_active": true, "kinetic_energy": "O 92%", "motion": "stretches Cr–O"}]}, "ground_state": {"method": "r²SCAN+U", "program": "dft", "energy_above_hull_meV_per_atom": 54, "magnetic_order": "antiferromagnetic"}, "notes_on_the_results": {"notes": ["The second strongest line, at 422 cm⁻¹, is 98% as strong as the strongest, so a small error could make them change places.", "The Born charges, as means over directions and each element's atoms, are 3.06 for Ba, 3.16 for Y, 2.97 for Cr and −2.60 for O. A line's dipole needn't follow from the mean Born charges, since their principal values run from 1.33 to 4.10 for Y, from −0.44 to 4.59 for Cr and from −6.10 to −1.25 for O.", "The remaining notes are on the crystal's structure and ground state.", "The lowest calculated mixture of competing phases rests on the fitted energy of Cr, with which that metal's compounds are usually off by 0.1 eV for each of its atoms, and seldom by over 0.3. Alloys and other metal-rich compounds of Cr are left out in r²SCAN+U, and one of them might lower the mixture."]}, "run_times": {"this_property": ["r²SCAN+U finite-difference Γ-point phonons with their ground state (26 atoms, 64 k-points, spin-polarised): 8.6 min on 16 vCPUs (AMD EPYC).", "r²SCAN+U single point with Berry-phase polarisation, 22 runs (26 atoms, 196 k-points, spin-polarised): 40 s to 6.4 min each on 16 vCPUs, summing to 49 min.", "HSE06 single point (26 atoms, 32 k-points, spin-polarised): 4.6 min on 16 vCPUs (Intel Xeon).", "HSE06 DFPT permittivity and Born charges with their ground state (26 atoms, 32 k-points, further k-points of its own for the field's response, spin-polarised): 42 min on 32 vCPUs (Intel Xeon).", "Together these used 39 vCPU-hours."]}}